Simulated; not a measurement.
{"formula": "SnGeO4", "space_group": "Cmmm", "property": "surface energy and band edges", "of": {"face": "(0 1 0)", "termination": "O, with SnGeO2 at 1.20 Å beneath it as cut"}, "method": {"name": "r²SCAN on a slab, with HSE06 for the band edges that are marked so", "program": "dft", "known_error": "In our tests on ten faces, ionisation energies were on average 0.4 eV off in HSE06 and 0.8 in r²SCAN, and up to 1.1 and 1.7 too low (MgO), and seven faces' affinities 0.3 and 0.4 eV off on average, and up to 0.9 and 1.2; the surface energy is untested."}, "notes": ["The band edges are the crystal's own, and leave out the face's states in the gap.", "The cut breaks 10.2 Sn–O (2.07 Å) bonds per nm², for the two new faces together.", "The slab is bare and stoichiometric. A learned potential (PET-OMat) chose its cut and starting positions, from which r²SCAN relaxed it, with its middle held. A reconstruction may have been missed.", "The values leave out spin–orbit coupling.", "The remaining notes are on the crystal's structure and ground state.", "The gap of an oxide of Zn, Cd, In or tetravalent Sn in r²SCAN is often half the real one."], "values": {"surface_energy_J_per_m2": 1.31, "ionisation_energy_eV": 8.05, "electron_affinity_eV": 6.22, "ionisation_energy_hse06_eV": 9.0, "electron_affinity_hse06_eV": 6.03, "gap_at_face_eV": 1.42, "filled_surface_states_above_valence_top_eV": 0.41, "tensile_surface_stress_averaged_over_directions_N_per_m": 1.3, "outer_atoms_move_out_from_slab_middle_A": {"O": 0.07}}, "structure": {"cell": {"a": 6.428, "b": 6.544, "c": 3.043}, "sites": [["Sn", "2a", 0, 0, 0], ["Ge", "2c", 0.5, 0, 0.5], ["O", "4h", 0.2084, 0, 0.5], ["O", "4i", 0, 0.3166, 0]], "relaxed_in": "r²SCAN", "starting_structure": "a calculated one from the Open Quantum Materials Database", "slab": {"atoms": 42, "thickness_A": 22.9, "surface_cell": {"a": 3.04, "b": 6.43, "gamma": 90.0}}}, "ground_state": {"method": "r²SCAN", "program": "dft", "energy_above_hull_meV_per_atom": 51, "magnetic_order": "none"}, "notes_on_the_results": {"notes": ["The remaining notes are on the crystal's structure and ground state.", "The crystal's relaxation began in space group P2/m with 6 atoms in the primitive cell, and ended within 0.03 Å of the higher symmetry of space group Cmmm."]}, "run_times": {"this_property": ["The learned potential PET-OMat, first guess at the structure, which DFT may not use (6 atoms): 14 s on 4 vCPUs (AMD EPYC).", "The learned potential PET-OMat, screening and relaxations of candidate slabs, 3 runs (at most 128 atoms): from 37 s (1 face) to 5.2 min (13 faces) on 16 vCPUs, summing to 6.6 min.", "r²SCAN single point, 5 runs (cell with vacuum): from 18 s (42 atoms, 28 k-points) to 38 s (60 atoms, 21 k-points) on 16 vCPUs (AMD EPYC), summing to 2.1 min.", "r²SCAN single point, 8 runs: from 7 s (12 atoms, 126 k-points) to 28 s (30 atoms, 28 k-points, cell with vacuum) on 4 vCPUs (AMD EPYC), summing to 2.2 min.", "r²SCAN relaxation in a fixed cell, 6 runs (cell with vacuum): from 16 s (30 atoms, 18 k-points, 7 steps) to 42 s (60 atoms, 12 k-points, 6 steps) on 16 vCPUs (AMD EPYC), summing to 2.8 min.", "r²SCAN single point with band energies, 3 runs (cell with vacuum): from 27 s (42 atoms, 28 k-points, bands at 28 k-points) to 89 s (60 atoms, 21 k-points, bands at 23 k-points) on 16 vCPUs (AMD EPYC), summing to 2.8 min.", "r²SCAN single point with band energies (6 atoms, 128 k-points, bands at 1 k-point): 7 s on 4 vCPUs (AMD EPYC).", "HSE06 single point (6 atoms, 128 k-points): 8 s on 16 vCPUs (AMD EPYC).", "HSE06 single point, 3 runs (8 k-points, cell with vacuum): from 2.2 min (30 atoms) to 4.6 min (36 atoms) on 16 vCPUs (AMD EPYC), summing to 9.3 min.", "Together these used 6.5 vCPU-hours.", "These runs were for 3 cuts of its faces together."]}}